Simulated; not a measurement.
{"formula": "Mg7Au2In", "space_group": "I4/mmm", "property": "relaxed structure and formation energy", "method": {"name": "r²SCAN", "program": "our DFT code", "known_error": "On alloys and other crystals with few anions or none in our tests, it missed measured formation enthalpies by 0.05 eV per atom and volumes by 1.5% on average. Its competing phases and elements may have used any of our builds. Put on one zero, their energies agreed within 0.13 meV per atom in nine of ten, but about one magnetic run in fifty ended in another state."}, "notes": ["A learned potential took the relaxation's first steps, and DFT finished it. No distortion of lower symmetry was looked for, except any that an order of spins or orbitals brings, so the crystal may be unstable against one.", "The values with spin–orbit coupling rest on a further run, with no atom moved. All the others leave it out. In our tests on six compounds, our DFT code and VASP differed by 0.01 eV per atom on average in the coupling's effect on the formation energy.", "The hull is built from a list of measured and predicted phases of these elements, in the same method. Most of those were relaxed by a learned potential and then loosely by DFT, which in a few left the potential's cell as it was.", "In our tests the cohesive energies of 22 transition metals missed by 0.4 eV per atom on average, and a compound carries its elements' errors in proportion.", "The states at the Fermi level are averaged over about 0.1 eV.", "A label such as Mg1 counts that element's sites, in the structure's order.", "The formation energy is relative to hcp Mg, fcc Au and tetragonal In.", "Our list of phases has no other structure of this formula, so none was compared."], "values": {"formation_energy_eV_per_atom": -0.348, "energy_above_hull_meV_per_atom": 26, "cohesive_energy_eV_per_atom": 2.47, "band_gap_eV": 0.0, "states_at_fermi_level_per_eV_per_atom": 0.33, "unenhanced_sommerfeld_coefficient_mJ_per_K2_per_mol_of_atoms": 0.78, "density_g_per_cm3": 5.19, "volume_Å3_per_atom": 21.72, "magnetic_order": "none", "formation_energy_with_spin_orbit_eV_per_atom": -0.363, "band_gap_with_spin_orbit_eV": 0.0, "states_at_fermi_level_with_spin_orbit_per_eV_per_atom": 0.33, "dimensions_of_bonding": 3, "is_polar": false, "nearest_neighbours_Å": {"Mg–Au": 2.71, "Mg–In": 3.11, "Mg–Mg": 3.11}, "neighbours": {"Mg1": "8 Mg at 3.11 Å and 4 In at 3.22 Å", "Mg2": "4 Au at 2.81 Å and 6 Mg (2 at 3.12 and 4 at 3.22 Å)", "Mg3": "2 Au at 2.71 Å (114° apart), 7 Mg (2 at 3.11, 1 at 3.12 and 4 at 3.22 Å) and 2 In at 3.11 Å", "Au": "8 Mg (4 at 2.71 and 4 at 2.81 Å) [cube]", "In": "12 Mg (8 at 3.11 and 4 at 3.22 Å) [cuboctahedron]"}, "lowest_mixture_of_other_formulas": [{"formula": "Mg3Au", "space_group": "P6_3cm", "share_of_atoms": 0.8, "formation_energy_eV_per_atom": -0.434, "structure_is_from": "the Materials Project"}, {"formula": "MgIn", "space_group": "P4/mmm", "share_of_atoms": 0.2, "formation_energy_eV_per_atom": -0.136, "structure_is_from": "the Materials Project"}], "energy_above_that_mixture_meV_per_atom": 26}, "structure": {"cell": {"a": 4.554, "c": 20.948}, "sites": [["Mg", "2a", 0, 0, 0], ["Mg", "4d", 0, 0.5, 0.25], ["Mg", "8g", 0, 0.5, 0.1012], ["Au", "4e", 0, 0, 0.1717], ["In", "2b", 0, 0, 0.5]], "relaxed_in": "r²SCAN", "before_relaxation": {"source": "a calculated one from the Alexandria database", "space_group": "I4/mmm", "cell": {"a": 4.561, "c": 21.424}, "sites": [["Mg", "2a", 0, 0, 0], ["Mg", "4d", 0, 0.5, 0.25], ["Mg", "8g", 0, 0.5, 0.1022], ["Au", "4e", 0, 0, 0.1733], ["In", "2b", 0, 0, 0.5]]}}, "notes_on_the_results": {"notes": ["The relaxed crystal is itself among the listed phases, one from Alexandria.", "No moments survive from a start with parallel spins."]}, "run_times": {"relaxation_and_ground_state": ["The learned potential PET-MAD, first guess at the structure, which DFT may not use (10 atoms): 15 s on 4 vCPUs (AMD EPYC).", "Our DFT code, r²SCAN single point, 4 runs (10 atoms): from 9 s (144 k-points, light settings) to 16 s (512 k-points) on 4 vCPUs (AMD EPYC), summing to 48 s.", "Our DFT code, r²SCAN relaxation, 2 runs (10 atoms): 8 s (243 k-points, 5 steps) and 11 s (512 k-points, 4 steps) on 16 vCPUs (AMD EPYC).", "Our DFT code, r²SCAN single point with band energies (10 atoms, 243 k-points, bands at 127 k-points): 8 s on 16 vCPUs (AMD EPYC).", "Our DFT code, r²SCAN single point with density of states (10 atoms, 147 k-points, 1,176-point k-mesh for the density of states): 11 s on 16 vCPUs (AMD EPYC).", "Our DFT code, r²SCAN+SOC single point with density of states (10 atoms, 147 k-points, 1,176-point k-mesh for the density of states): 18 s on 16 vCPUs (AMD EPYC).", "Together these used 19 vCPU-minutes."]}}